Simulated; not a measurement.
{"material": "amorphous Zr₀.₉Y₀.₁O₁.₉₅ on Si", "family": "amorphous insulators on silicon, germanium and other cubic channels", "design": {"channel": "Si", "host": "Zr", "guest": "Y", "share": 0.1, "nitrogen": 0}, "what": "band alignment of amorphous Zr₀.₉Y₀.₁O₁.₉₅ and Si(001), as the mean of 10 stacks", "method": "A stack is periodic, with two abrupt interfaces on Si(001), and has no native oxide, interlayer, hydrogen or fixed charge. The insulator has just enough extra anions to take the electrons of the faces' cut bonds. The insulator was melted and quenched between the faces by the learned potential PET-MAD, with every mass set to 25 u, under restraints that keep the channel whole, its back bonds free of anions, the anions apart and the film unpolarised. Then r²SCAN relaxed it for up to about eight steps at one k-point, with the channel's inner planes held, and lined up the two sides by the potentials at their atoms. The insulator's edges are medians over 6 cells of the glass alone, which PET-MAD quenched and r²SCAN relaxed. They are from PBE0 with 1/ε∞ of exact exchange, in one snapshot of PET-MAD's zero-point and 300 K vibrations. The channel's edges are HSE06's at r²SCAN's lattice, with the valence edge raised as spin–orbit coupling raises r²SCAN's. The code is our DFT code, but for the channel's lattice and spin–orbit shift and the glass's ε∞, which are VASP's. The optical permittivity is from r²SCAN in VASP.", "check_against_measurements": {"summary": "This method failed its check, against internal photoemission from one group on 12 channels and photoemission from seven groups on silicon. Between channels, a change in the insulator's conduction edge over the channel's valence edge was 0.68 eV off (root mean square), where 0.5 was allowed and predicting no change gives 0.70. A change of insulator was 0.69 eV off for electrons, against 0.64, and 0.87 for holes, against 0.92. Without silica, both were about twice as far off as predicting no change. Against internal photoemission, the conduction edges of insulators other than silica lay 0.5 eV too low on silicon, on average, and 0.5 eV too high on germanium. Barriers for holes were 0.7 eV too high on average, and Al₂O₃'s and HfO₂'s on silicon 0.9 to 2.3 eV too high. Nine of the alloy channels weren't compared, SiGe among them. The channel's gap, which the barrier for electrons subtracts, is unchecked, as are the density, the permittivity and the bonds.", "properties": {}}, "caveats": ["The potential feels no long-range field, and it sets where the ions near the interface end up, and so the interface's dipole. Melting eight pairs again in r²SCAN moved their mean barriers by up to 0.7 eV, and the standard errors leave that out.", "A stack has a gap if r²SCAN gives it over 0.3 eV at its one k-point. The others are averaged in, and the mean is unsound if they are the majority.", "By our own rule, a cell is partly crystallised if its cations' strongest Bragg peak is over half a perfect crystal's. Glassy ones have 0.15 to 0.4 of it, and some lie between.", "The hybrid's gaps of these glasses can miss those of real films by about 2 eV either way. Silica's is 9.9 eV against a measured 8.9 (Afanas'ev and Stesmans, 2000)."], "why_null": "On silicon, melts by this potential put the conduction edges of Al₂O₃, AlN and ZrO₂ 0.9 to 1.7 eV below those from internal photoemission, so such melts' barriers are left null where the cations are mostly Al or mostly Zr.", "against_photoemission": "This very pair wasn't compared. In the check's ZrO₂ on Si, the insulator's conduction edge over the channel's valence edge is 0.57 eV below the median of 3 series of measurements (whose values span 1.0 eV), and the barrier for holes is 0.30 eV above the median of 3 series of measurements (whose values span 0.6 eV). This design may miss by another amount.", "percent_of_stacks_with_a_gap": 100.0, "channel_gap_ev": 1.117, "values": {"electron_barrier_ev": null, "hole_barrier_ev": null, "insulator_gap_ev": 5.485, "density_g_cm3": 5.237, "optical_permittivity": 4.391}, "standard_errors_of_sampling": {"electron_barrier_ev": null, "hole_barrier_ev": null, "insulator_gap_ev": 0.132, "density_g_cm3": 0.062, "optical_permittivity": 0.054}, "standard_deviation_between_stacks_ev": 0.314, "with_the_glass_edges_from": {"r2scan": {"electron_barrier_ev": null, "hole_barrier_ev": null}, "hse06": {"electron_barrier_ev": null, "hole_barrier_ev": null}, "dielectric_dependent_pbe0_at_rest": {"electron_barrier_ev": null, "hole_barrier_ev": null}}, "partly_crystallised_but_counted_with_the_rest": {"stacks": "0 of 10", "cells_of_the_glass": "0 of 6"}, "definitions": "The barrier for holes is the channel's valence edge less the insulator's, and that for electrons is the insulator's conduction edge less the channel's. By our own rule, the glass's valence edge passes over one filled level for every 20 anions, which in oxides usually puts it 0.2 to 0.7 eV under the highest, and with nitrogen can put it further. Its conduction edge passes over up to as many empty levels that are spread over fewer than ten atoms.", "run_times": ["r²SCAN and HSE06 on the channel's crystal in our DFT code (8 atoms): 26 s on 16 vCPUs (Intel Xeon).", "melt, quench and vibrations of the glass with PET-MAD, 6 runs (103 atoms): 875 to 2,463 s each on 4 vCPUs (AMD EPYC, Intel Xeon).", "r²SCAN relaxation of the glass in our DFT code, 6 runs (103 atoms): 186 to 377 s each on 16 vCPUs (AMD EPYC).", "levels of the glass in our DFT code, once with HSE06 and twice with dielectric-dependent PBE0, 6 runs (103 atoms): 260 to 349 s each on 16 vCPUs (AMD EPYC, Intel Xeon).", "melt and quench of the insulator on the channel with PET-MAD, 10 runs (216 atoms): 528 to 1,448 s each on 16 vCPUs (AMD EPYC, Intel Xeon).", "r²SCAN relaxation of the stack in our DFT code, 10 runs (216 atoms): 92 to 184 s each on 16 vCPUs (AMD EPYC, Intel Xeon)."]}